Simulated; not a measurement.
{"formula": "Ca3CoO6", "space_group": "C2", "property": "effective masses", "method": {"name": "r²SCAN+U without spin–orbit coupling or phonons, as the bare bands' conductivity masses, averaged over each edge's carriers at 300 K", "program": "The DFT code and BoltzTraP2 26.3.1"}, "notes": ["A carrier's mass is the harmonic mean over directions.", "The distance to the next band is the least at one k-point, among the states within 0.1 eV of the edge.", "A density-of-states mass is that of one band with both spins which would hold as many carriers.", "The moments are held in their order, which a real crystal may have lost at 300 K. Another order, even of nearly the same energy, can halve or double a heavy mass.", "These masses can depend strongly on the U, and with the same U two codes differed by a quarter in one of our tests. Real carriers in such a crystal may hop as small polarons, which are left out.", "Coordinates of k are in the reciprocal axes of the conventional cell.", "The remaining notes are on the crystal's structure and ground state.", "In our tests on oxides, the gap in r²SCAN with a U missed measured ones by 0.5 eV on average, and was about as often too wide as too narrow.", "r²SCAN+U can choose the wrong magnetic order, or give one to a crystal that really has none."], "caution": "Some of these results are doubtful; see the notes after them.", "values": {"electron_mass_mₑ": 11, "electron_masses_by_direction_mₑ": {"along b": 5.2, "at 9° from a": 21, "at 9° from the normal to the ab plane": 38}, "electron_density_of_states_mass_mₑ": 7.5, "effective_density_of_conduction_states_at_300_K_per_cm3": 5.2e+20, "conduction_bottom_at": "near k = (0, 0.67, 0)", "distance_to_the_next_conduction_band_of_its_spin_eV": 0.0, "distance_to_the_conduction_bottom_of_the_other_spin_eV": 0.8, "hole_mass_mₑ": 12, "hole_masses_by_direction_mₑ": {"along b": 9.4, "at 9° from the normal to the bc plane": 9.6, "at 9° from c": 33}, "hole_density_of_states_mass_mₑ": 6.4, "effective_density_of_valence_states_at_300_K_per_cm3": 4e+20, "valence_top_at": "near k = (0, 0.67, 0)", "distance_to_the_next_valence_band_of_its_spin_eV": 0.01, "distance_to_the_valence_top_of_the_other_spin_eV": 0.12}, "structure": {"cell": {"a": 15.101, "b": 8.778, "c": 9.126, "beta": 123.79}, "sites": [["Ca", "2a", 0, 0, 0], ["Ca", "2b", 0, 0.4849, 0.5], ["Ca", "4c", 0.075, 0.6709, 0.2473], ["Ca", "4c", 0.0755, 0.1748, 0.7494], ["Ca", "4c", 0.1721, 0.0254, 0.4953], ["Ca", "4c", 0.1792, 0.527, 0.0037], ["Ca", "4c", 0.2469, 0.697, 0.7474], ["Co", "4c", 0.1249, 0.8441, 0.8819], ["Co", "4c", 0.1322, 0.3481, 0.3815], ["O", "4c", 0.007, 0.9178, 0.2647], ["O", "4c", 0.0155, 0.4242, 0.7782], ["O", "4c", 0.0831, 0.6613, 0.7326], ["O", "4c", 0.0862, 0.188, 0.2328], ["O", "4c", 0.0898, 0.2457, 0.5118], ["O", "4c", 0.0903, 0.7488, 0.0177], ["O", "4c", 0.1549, 0.9439, 0.7213], ["O", "4c", 0.1608, 0.0244, 0.0124], ["O", "4c", 0.1605, 0.5136, 0.5092], ["O", "4c", 0.1694, 0.4514, 0.2358], ["O", "4c", 0.2336, 0.7734, 0.485], ["O", "4c", 0.2413, 0.2813, 0.9931]], "relaxed_in": "r²SCAN+U (U = 2.3 eV on Co)", "starting_structure": "a calculated one from the Materials Project"}, "ground_state": {"method": "r²SCAN+U", "program": "dft", "energy_above_hull_meV_per_atom": 168, "magnetic_order": "ferromagnetic", "kind_of_order_is_decided_in_this_method": false}, "notes_on_the_results": {"notes": ["The gap of these bands, 0.48 eV, is well under HSE06's, 1.56, but HSE06 can overstate the gaps of such compounds, so either may be the nearer.", "The real crystal may be a metal, without these band edges.", "The remaining notes are on the crystal's structure and ground state.", "The magnetic order is undecided, since the lowest states are too close to rank with confidence.", "The gap depends on the order: in r²SCAN+U and on the same k-points, another state, with opposed spins and no net moment, has a gap that is 0.06 eV wider."], "on_the_method": {"known_error": "We have no test on magnets or on bands as narrow as its electrons' and holes', whose masses depend strongly on the functional and the U, and whose real carriers often hop as small polarons."}}, "run_times": {"this_property": ["r²SCAN+U single point with band energies, 8 runs (40 atoms, 96 k-points, spin-polarised): from 86 s (bands at 2 k-points) to 5.7 min (bands at 259 k-points) on 16 vCPUs (AMD EPYC), summing to 31 min.", "BoltzTraP2, band interpolation and Boltzmann transport (40 atoms, 21 bands, 303 irreducible k-points): 12 s on 4 vCPUs (AMD EPYC).", "Together these used 8.2 vCPU-hours."]}}